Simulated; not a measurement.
{"formula": "Ti2VCo", "space_group": "P4/mmm", "property": "plasma frequency and Fermi velocity", "method": {"name": "r²SCAN", "program": "The DFT code and BoltzTraP2 26.3.1", "known_error": "In our tests on 28 metals, its plasma frequencies missed the measured ones by 13% in the median and were mostly too high, most of all in the magnets Fe and FeSn, at 1.7 and 2.6 times the measured."}, "notes": ["BoltzTraP2 interpolated the bands from 1496 irreducible k-points. The sums over the Fermi surface are at 300 K, without spin–orbit coupling. The plasma frequency is Drude's, unscreened. All electrons are taken to have one mean free path λ, which isn't calculated. Correlations that make electrons heavier are left out.", "These are the figures of the magnetic order that is given, and can change much with that order.", "The remaining notes are on the crystal's structure and ground state.", "r²SCAN puts the magnetic metals Cr, Fe and Co too low in energy beside many of their compounds, so one that has been made can seem unstable, most of all where that element is among its competing phases.", "r²SCAN can give a metal moments that are too large, or that the real one lacks, and can choose the wrong order."], "caution": "The crystal's structure or ground state is in some doubt; see the notes after the results.", "structure": {"cell": {"a": 3.051, "c": 6.234}, "sites": [["Ti", "2g", 0, 0, 0.264], ["V", "1c", 0.5, 0.5, 0], ["Co", "1d", 0.5, 0.5, 0.5]], "relaxed_in": "r²SCAN", "starting_structure": "a calculated one from the Alexandria database"}, "values": {"plasma_frequency_eV": 2.25, "rms_fermi_velocity_1e5_m_per_s": 1.93, "resistivity_times_mean_free_path_1e-16_ohm_m2": 23.4, "lowest_plasma_frequency_eV": 1.92, "highest_plasma_frequency_eV": 2.4, "resistivity_times_mean_free_path_along_best_axis_1e-16_ohm_m2": 19.9, "resistivity_times_mean_free_path_along_worst_axis_1e-16_ohm_m2": 35.9}, "ground_state": {"method": "r²SCAN", "program": "dft", "energy_above_hull_meV_per_atom": 6, "magnetic_order": "antiferromagnetic", "kind_of_order_is_decided_in_this_method": false}, "notes_on_the_results": {"notes": ["The plasma frequency is 2.40 eV in the ab plane and 1.92 along c, with a root mean square of 2.25. On their own k-mesh, these sums have 0.76 states per eV and atom at the Fermi level.", "The resistivity times λ is 19.9 × 10⁻¹⁶ Ω m² in the ab plane and 35.9 along c, with a harmonic mean of 23.4.", "The remaining notes are on the crystal's structure and ground state.", "Learned potentials relaxed some other structures of this formula and put them higher, and DFT didn't calculate them, so one may still be lower.", "The magnetic order is undecided, since the lowest states are too close to rank with confidence.", "In its magnetic order, a distortion shifts atoms by up to 0.02 Å, which is averaged out in the structure that is given."]}, "run_times": {"this_property": ["r²SCAN single point with band energies, 13 runs (16 atoms, 972 k-points, spin-polarised): from 39 s (bands at 45 k-points) to 1.9 min (bands at 320 k-points) on 16 vCPUs (AMD EPYC), summing to 17 min.", "BoltzTraP2, band interpolation and Boltzmann transport, 5 runs (16 atoms, 28 bands): from 6 s (234 irreducible k-points) to 28 s (1,496 irreducible k-points) on 4 vCPUs (AMD EPYC), summing to 58 s.", "Together these used 4.6 vCPU-hours."]}}